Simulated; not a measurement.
{"formula": "NiAl2O4", "space_group": "P4_122", "property": "vacancy", "of": {"defect": "Ni vacancy", "charge": 0}, "method": {"name": "r²SCAN+U (U = 2.4 eV on Ni) supercell, relaxed in a fixed cell", "program": "dft", "known_error": ""}, "notes": ["It is in an antiferromagnetic supercell of 112 atoms that repeats every 11.4 Å.", "With a U, the energy of elemental Ni has a shift that is fitted to measured formation enthalpies.", "In the compound the chemical potential of Ni is at most its element's, and wherever it is lower, the vacancy costs less by as much.", "Only the neutral defect was calculated, though in a crystal with a gap a charged one may cost less.", "The remaining notes are on the crystal's structure and ground state.", "In our tests on oxides of divalent Mn or Ni, the gap in r²SCAN with a U was mostly too narrow, by up to 1.8 eV.", "r²SCAN+U can choose the wrong magnetic order, or give one to a crystal that really has none."], "values": {"formation_energy_with_its_atom_put_in_its_element_eV": 4.54, "element_as": "Ni's fitted energy", "change_of_net_moment_muB": 2.0}, "structure": {"cell": {"a": 5.699, "c": 7.998}, "sites": [["Ni", "4a", 0, 0.247, 0], ["Al", "4b", 0.5, 0.2457, 0], ["Al", "4c", 0.2551, 0.2551, 0.375], ["O", "8d", 0.0103, 0.2671, 0.7428], ["O", "8d", 0.2662, 0.4915, 0.9883]], "relaxed_in": "r²SCAN+U (U = 2.4 eV on Ni)", "starting_structure": "a calculated one from the Open Quantum Materials Database"}, "ground_state": {"method": "r²SCAN+U", "program": "dft", "energy_above_hull_meV_per_atom": 0, "magnetic_order": "antiferromagnetic"}, "notes_on_the_results": {"notes": ["Relaxing moves the nearest atoms: 6 O by 0.11 Å outwards on average.", "The crystal's gap in r²SCAN+U is 4.34 eV, and the vacancy leaves 2.0 empty states in it, about 0.5 eV above the valence band, and 1.0 empty states in it, about 2.4 eV above the valence band, and 2.0 empty states in it, about 3.3 eV above the valence band, and 1.0 empty states in it, about 3.7 eV above the valence band.", "If Ni's charge in the crystal is +2, as was assumed, its vacancy leaves two holes. A U can hold them on single atoms, so relaxations were started with them on chosen atoms, and with none chosen. In the lowest, they go partly to 1 Ni at 2.8 Å from the empty site. The moment within that atom's sphere is 1.0 μB, against 1.7 in the crystal. Of the three starts, one ended in that state. The start on 2 Ni at 2.8 Å ended with them partly on 2 Ni at 2.8 Å, at about the same energy, and with a net moment of 4.0 μB in the cell against the lowest's 2.0. The start with none chosen ended with them partly on 1 Ni at 5.7 Å, 0.13 eV higher, and with a net moment of 0.0 μB in the cell against the lowest's 2.0. No start put a lone hole on a single anion. Other placements may be lower.", "A learned potential (PET-OMat) gave DFT its first guess, and found no other low minimum by pushing the atoms around this vacancy. Two further starting structures for DFT had a new bond between two of the vacancy's anions. Those gave no clearly lower form."]}, "run_times": {"this_property": ["The learned potential PET-OMat, relaxations of a supercell with a vacancy (111 atoms, 1 defect position): 73 s on 16 vCPUs (Intel Xeon).", "r²SCAN+U relaxation in a fixed cell, 10 runs (2×2×2 k-mesh, spin-polarised): from 69 s (111 atoms, 7 steps) to 9.6 min (111 atoms, 13 steps) on 16 vCPUs (Intel Xeon), summing to 54 min.", "r²SCAN+U single point (56 atoms, 16 k-points, spin-polarised): 68 s on 4 vCPUs (Intel Xeon).", "r²SCAN+U single point, 2 runs (spin-polarised): 30 s (56 atoms, 32 k-points) and 2.5 min (111 atoms, 16 k-points) on 16 vCPUs (Intel Xeon).", "Together these used 16 vCPU-hours.", "Its runs, timed or not, include those on the perfect crystal, but not any shared ones behind its element's energy."]}}